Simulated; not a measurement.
{"formula": "MgMoO4·H2O", "space_group": "P-1", "property": "elastic stiffness", "method": {"name": "r²SCAN, from the stresses under strains of about 1% with the atoms relaxed, at 0 K", "program": "dft", "known_error": "In our tests of r²SCAN on semiconductors and insulators without moments, the bulk modulus was typically 6% from the measured one (167 crystals), and the shear modulus 4%, mostly too high (57)."}, "notes": ["The constants are the independent ones, in Voigt's notation, with x along a and y in the plane of a and b.", "The first three moduli are a polycrystal's, as Hill's means of Reuss's and Voigt's bounds, and they give the sound speeds and the Debye temperature. The hydrostatic bulk modulus is a single crystal's, in the limit of zero pressure. The minimum conductivity is Cahill's estimate of what vibrations alone would carry in the same solid fully disordered, at high temperature, and isn't the crystal's.", "An elastically stable crystal can still have unstable vibrations.", "The remaining notes are on the crystal's structure and ground state.", "In a wide-gap oxide of Ti, V, Nb, Ta, Mo or W, the gap in r²SCAN is typically 0 to 15% below the measured edge of absorption, by our tests."], "structure": {"cell": {"a": 5.656, "b": 5.832, "c": 6.889, "alpha": 100.8, "beta": 95.12, "gamma": 106.34}, "sites": [["Mg", "2i", 0.1405, 0.2092, 0.1937], ["Mo", "2i", 0.2449, 0.3787, 0.7489], ["O", "2i", 0.1202, 0.1386, 0.8758], ["O", "2i", 0.1428, 0.2687, 0.4944], ["O", "2i", 0.1425, 0.6342, 0.8303], ["O", "2i", 0.4085, 0.0295, 0.2173], ["O", "2i", 0.4243, 0.5292, 0.2066], ["H", "2i", 0.3691, 0.8525, 0.1895], ["H", "2i", 0.424, 0.9057, 0.8126]], "relaxed_in": "r²SCAN", "starting_structure": "a measured one from the Crystallography Open Database"}, "values": {"bulk_modulus_GPa": 53.7, "shear_modulus_GPa": 31.6, "young_modulus_GPa": 79.3, "poisson_ratio": 0.25, "elastically_stable": true, "elastic_constants_GPa": {"C11": 92.0, "C12": 40.7, "C13": 16.3, "C22": 122, "C23": 36.9, "C33": 104, "C44": 27.1, "C55": 22.3, "C66": 44.6, "C14": -3.9, "C15": -1.0, "C16": 2.3, "C24": 0.0, "C25": 0.8, "C26": 17.2, "C34": -8.6, "C35": -11.8, "C36": 5.1, "C45": 1.7, "C46": -1.5, "C56": 0.1}, "density_g_per_cm3": 3.17, "hydrostatic_bulk_modulus_GPa": 51.1, "bulk_modulus_bounds_GPa": [51.1, 56.3], "shear_modulus_bounds_GPa": [29.5, 33.8], "universal_anisotropy_index": 0.83, "bulk_over_shear_modulus": 1.7, "young_moduli_along_x_y_z_GPa": [77.5, 89.1, 84.3], "linear_compressibilities_along_x_y_z_per_TPa": [8.22, 3.35, 8.0], "longitudinal_sound_speed_km_per_s": 5.5, "transverse_sound_speed_km_per_s": 3.16, "mean_sound_speed_km_per_s": 3.51, "debye_temperature_K": 459, "minimum_lattice_thermal_conductivity_W_per_m_K": 1.3}, "ground_state": {"method": "r²SCAN", "program": "dft", "energy_above_hull_meV_per_atom": 0, "magnetic_order": "none"}, "run_times": {"this_property": ["r²SCAN relaxation in a fixed cell for the elastic constants, 13 runs (18 atoms, 100 k-points): from 15 s to 36 s (both of those: 6 steps) on 16 vCPUs (AMD EPYC), summing to 4.7 min."]}}